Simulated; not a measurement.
{"formula": "Na3AgO2", "space_group": "Ibam", "property": "self-trapping of a carrier as a small polaron", "of": {"carrier": "hole"}, "method": {"name": "r²SCAN supercell at one k-point, searched from several distortions in PBEsol, with the carrier's self-interaction avoided by taking its energy from an orbital of the distorted, neutral cell and its forces from a run with a twentieth of it", "program": "VASP 6.6.1, with our DFT code for the permittivities", "known_error": "In 34 cases in oxides and halides, of which only three were free holes, it agreed with measurement on whether a carrier traps itself."}, "notes": ["The supercell has 60 atoms, and its images lie 10.2 Å apart. In that cell, at one mean-value k-point, away from Γ, VASP relaxed three starting distortions with PBEsol, in which none bound the hole, and then the likeliest of them with r²SCAN. In r²SCAN, at that k-point, the undistorted cell's highest filled orbital is 65% on Ag and 35% on O, counting only what lies within spheres about the atoms.", "A starting distortion around a single atom was calculated for Ag and O, and for no other element.", "The remaining notes are on the crystal's structure and ground state.", "r²SCAN puts Cu's and Ag's filled d levels too high, so such a compound's gap is typically 0.8 to 1.5 eV too narrow, and can close."], "caution": "The crystal's structure or ground state is in some doubt; see the notes after the results.", "structure": {"cell": {"a": 5.432, "b": 10.843, "c": 5.882}, "sites": [["Na", "4a", 0, 0, 0.25], ["Na", "8g", 0, 0.2604, 0.25], ["Ag", "4d", 0.5, 0, 0], ["O", "8j", 0.2258, 0.1353, 0]], "relaxed_in": "r²SCAN", "starting_structure": "a measured one from the Crystallography Open Database"}, "values": {"trapping_energy_eV": 0.0}, "ground_state": {"method": "r²SCAN", "program": "our DFT code", "energy_above_hull_meV_per_atom": 0, "magnetic_order": "none"}, "notes_on_the_results": {"notes": ["No self-trapped hole was found. From the likeliest starting structure it spread too far to count as localised in both functionals, even when the forces that it exerts on the atoms were artificially increased. So the trapping energy is given as 0. A large polaron, wider than the cell, isn't ruled out.", "The remaining notes are on the crystal's structure and ground state.", "Learned potentials relaxed some other structures of this formula and put them higher, and DFT didn't calculate them, so one may still be lower."]}, "run_times": {"this_property": ["Our DFT code, r²SCAN single point (12 atoms, 72 k-points): 8 s on 4 vCPUs (AMD EPYC).", "Our DFT code, r²SCAN DFPT Γ-point phonons, permittivity and Born charges with their ground state (12 atoms, 96 k-points, further k-points of its own for the field's response): 38 s on 16 vCPUs (AMD EPYC).", "pydefect, finite-size charge corrections: 3 s on 4 vCPUs (Intel Xeon)."]}}